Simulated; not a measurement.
{"formula": "Mg2NbRh3", "space_group": "P-3m1", "property": "electric field gradients and quadrupole couplings", "method": {"name": "r²SCAN", "program": "dft", "known_error": "In our tests on 74 crystals, 83 quadrupole couplings of various elements lay typically 10% from the measured ones, and within 25% four times in five, though small ones can be far off."}, "notes": ["The gradients are for atoms at rest. Vzz is the tensor's principal value of largest size. A coupling is the size of eQVzz/h, for the isotope's tabulated quadrupole moment Q (Stone, IAEA, INDC(NDS)-0833, 2021). A site's number counts its element's sites in the structure's order."], "caution": "Some of these results are doubtful; see the notes after them.", "structure": {"cell": {"a": 4.4, "c": 5.39}, "sites": [["Mg", "2d", "1/3", "2/3", 0.3465], ["Nb", "1a", 0, 0, 0], ["Rh", "1b", 0, 0, 0.5], ["Rh", "2d", "1/3", "2/3", 0.8468]], "relaxed_in": "r²SCAN", "starting_structure": "a guess, made by putting other elements into another crystal's structure, and relaxing or resizing it with learned potentials"}, "values": {"sites": {"Mg": {"Vzz_1e21_V_per_m2": -0.14, "asymmetry": 0.0, "isotope": "25Mg", "quadrupole_coupling_size_MHz": 0.67, "highest_NQR_line_MHz": 0.201}, "Nb": {"Vzz_1e21_V_per_m2": 2.3, "asymmetry": 0.0, "Vzz_axis": "along c (towards a neighbouring Rh)", "isotope": "93Nb", "quadrupole_coupling_size_MHz": 17.8, "highest_NQR_line_MHz": 2.97}, "Rh1": {"Vzz_1e21_V_per_m2": 5.71, "asymmetry": 0.0}, "Rh2": {"Vzz_1e21_V_per_m2": -3.19, "asymmetry": 0.0}}}, "ground_state": {"method": "r²SCAN", "program": "dft", "energy_above_hull_meV_per_atom": 0, "magnetic_order": "none"}, "notes_on_the_results": {"notes": ["By Löwdin's projections, Nb's d orbitals hold 4.20 electrons, and dxy + dx²−y² − (dxz + dyz)/2 − dz² is −0.01, with z along the axis of Vzz. These counts move charge from anions to cations, so they compare only between sites with like neighbours, and to about 0.03 electron. A positive imbalance makes Vzz more positive, but uneven p orbitals, which aren't counted, often outweigh it.", "At Mg, Rh1 and Rh2, a coarser mesh of k-points may change the gradient by up to a quarter, or by 0.04 × 10²¹ V/m² where it is small."]}, "run_times": {"this_property": ["r²SCAN single point with electric field gradients (6 atoms, 4,500 k-points): 12 s on 16 vCPUs (AMD EPYC).", "r²SCAN single point with electric field gradients (6 atoms, 2,304 k-points): 21 s on 4 vCPUs (AMD EPYC).", "r²SCAN single point (6 atoms, 972 k-points): 13 s on 4 vCPUs (AMD EPYC).", "Together these used 5.5 vCPU-minutes."]}}